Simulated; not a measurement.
{"formula": "ScZnInSn", "space_group": "Pmmm", "property": "Mössbauer parameters", "of": {"nucleus": "119Sn"}, "method": {"name": "r²SCAN", "program": "dft", "known_error": "In our tests its isomer shifts missed 27 measured ones by 0.12 mm/s on average, and its splittings were typically a quarter off, and too large for tin(II)."}, "notes": ["The parameters are for atoms at rest. Velocities are for the γ ray of 23.87 keV. The splitting has the sign of eQVzz, for the excited level's tabulated quadrupole moment Q of −132 mb (Stone, IAEA, INDC(NDS)-0833, 2021).", "The isomer shift is against CaSnO₃ or SnO₂, from the density at the nucleus by a straight line that is fitted to the measured shifts of 27 sites. How well it ranks similar crystals hasn't been tested.", "Spin–orbit coupling is left out, which can move the gradients at and beside In and Sn. In our tests it moved some heavy elements' by next to nothing, and Bi's in Bi₂Se₃ by over half.", "The remaining notes are on the crystal's structure and ground state.", "r²SCAN puts grey tin, the reference for Sn, about 0.1 eV per atom too far below white tin, the metal (against the real difference in Mehl et al., arXiv:2010.07168). So a metal's formation energy can be about 0.1 eV too high for each Sn atom, as our fit to measured intermetallics also finds, with a wide scatter. That changes its energy above the hull only where elemental Sn is a competing phase."], "structure": {"cell": {"a": 4.252, "b": 4.306, "c": 4.521}, "sites": [["Sc", "1a", 0, 0, 0], ["Zn", "1g", 0, 0.5, 0.5], ["In", "1d", 0.5, 0, 0.5], ["Sn", "1f", 0.5, 0.5, 0]], "relaxed_in": "r²SCAN", "starting_structure": "a calculated one from the Alexandria database"}, "values": {"sites": {"Sn": {"isomer_shift_mm_per_s": 2.11, "quadrupole_splitting_mm_per_s": -1.65, "Vzz_1e21_V_per_m2": 19.7, "asymmetry": 0.19, "Vzz_axis": "along c"}}}, "ground_state": {"method": "r²SCAN", "program": "dft", "energy_above_hull_meV_per_atom": 47, "magnetic_order": "none"}, "notes_on_the_results": {"notes": ["By Löwdin's projections, Sn's valence shell holds 1.44 s and 3.06 p electrons, of which the p orbital along the axis of Vzz holds 0.87 electrons, and the two across it 1.09 each on average. These counts move charge from anions to cations, so they compare only between sites with like neighbours, and to about 0.03 electron. In our tests such counts followed large changes of a gradient, but not always those of about 10%. In a few test crystals an s electron was worth about +3.6 mm/s of shift, and a p electron −0.4."]}, "run_times": {"this_property": ["r²SCAN single point with electric field gradients, 2 runs (4 atoms): 15 s (4,732 k-points) and 27 s (12,274 k-points) on 16 vCPUs (AMD EPYC).", "r²SCAN single point (4 atoms, 2,420 k-points): 39 s on 4 vCPUs (AMD EPYC).", "Together these used 14 vCPU-minutes."]}}